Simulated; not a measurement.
{"formula": "Sr2Pd3Ga4Ge", "space_group": "P-4m2", "property": "plasma frequency and Fermi velocity", "method": {"name": "r²SCAN", "program": "The DFT code and BoltzTraP2 26.3.1", "known_error": "In our tests on 28 metals, its plasma frequencies missed the measured ones by 13% in the median and were mostly too high, most of all in the magnets Fe and FeSn, at 1.7 and 2.6 times the measured."}, "notes": ["BoltzTraP2 interpolated the bands from 654 irreducible k-points. The sums over the Fermi surface are at 300 K, without spin–orbit coupling. The plasma frequency is Drude's, unscreened. All electrons are taken to have one mean free path λ, which isn't calculated. Correlations that make electrons heavier are left out."], "values": {"plasma_frequency_eV": 4.41, "rms_fermi_velocity_1e5_m_per_s": 5.55, "resistivity_times_mean_free_path_1e-16_ohm_m2": 14.7, "lowest_plasma_frequency_eV": 2.13, "highest_plasma_frequency_eV": 5.19, "resistivity_times_mean_free_path_along_best_axis_1e-16_ohm_m2": 10.8, "resistivity_times_mean_free_path_along_worst_axis_1e-16_ohm_m2": 55.5}, "structure": {"cell": {"a": 4.352, "c": 10.636}, "sites": [["Sr", "2g", 0, 0.5, 0.2497], ["Pd", "1a", 0, 0, 0], ["Pd", "2g", 0, 0.5, 0.6252], ["Ga", "1c", 0.5, 0.5, 0.5], ["Ga", "1d", 0, 0, 0.5], ["Ga", "2g", 0, 0.5, 0.8642], ["Ge", "1b", 0.5, 0.5, 0]], "relaxed_in": "r²SCAN", "starting_structure": "a calculated one from the Alexandria database"}, "ground_state": {"method": "r²SCAN", "program": "dft", "energy_above_hull_meV_per_atom": 53, "magnetic_order": "none"}, "notes_on_the_results": {"notes": ["The plasma frequency is 5.19 eV in the ab plane and 2.13 along c, with a root mean square of 4.41. On their own k-mesh, these sums have 0.49 states per eV and atom at the Fermi level.", "The resistivity times λ is 10.8 × 10⁻¹⁶ Ω m² in the ab plane and 55.5 along c, with a harmonic mean of 14.7."]}, "run_times": {"this_property": ["r²SCAN single point with band energies (10 atoms, 256 k-points, bands at 50 k-points): 38 s on 4 vCPUs (AMD EPYC).", "r²SCAN single point with band energies, 6 runs (10 atoms, 256 k-points): from 14 s (bands at 252 k-points) to 38 s (bands at 320 k-points) on 16 vCPUs (AMD EPYC), summing to 2.9 min.", "BoltzTraP2, band interpolation and Boltzmann transport, 4 runs (10 atoms, 7 bands): from 5 s (252 irreducible k-points) to 7 s (654 irreducible k-points) on 4 vCPUs (AMD EPYC), summing to 25 s.", "Together these used 50 vCPU-minutes."]}}